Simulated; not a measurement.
{"property": "adsorption energy", "adsorbate": "Ta(NMe2)5", "adsorbate_name": "pentakis(dimethylamido)tantalum", "adsorbate_formula": "C10H30N5Ta", "surface": "bare Cu(111)", "series": ["Adsorption of compounds of Ta on bare Cu(111), changing the ligands", "Adsorption of Ta(NMe2)5 on the close-packed faces of bare metals, changing the metal", "Adsorption of Ta(NMe2)5 on the metals, nitrides and oxides that meet in selective deposition, changing the surface"], "definition": "The energy of the slab with one adsorbate, less those of the relaxed clean slab and the free adsorbate, so that a negative one means binding. It has no zero-point, thermal or spin–orbit term.", "method": "Plane-wave PAW DFT, with a dipole correction and Gaussian smearing of 0.2 eV, extrapolated to none. r²SCAN+rVV10 relaxed the slabs at a cutoff of 570 eV with a shifted 2×2 mesh, and their energies are single points with a shifted 3×3 mesh. rev-vdW-DF2 and vdW-DF2 each relaxed the lowest structure and its references again, with no search of its own (so a looser form may be lower in it) and with the slab scaled to its own lattice, at 510 eV (570 for vdW-DF2). The free adsorbate is in a box, at Γ with 0.01 eV of smearing, relaxed from a conformer that the learned potential OrbMol chose. The DFT code's cutoffs are the middle of a smooth edge, and its single points have its search for lower electronic states. The slab's runs have no spin.", "slab": "The slab was cut from the bulk crystal, with 4 atomic layers. The lowest 2 are held at the bulk's places. Its pattern was then repeated in a wider cell. Its cell has 108 Cu, and one adsorbate on one side, which is 0.67 per nm².", "search": "The learned potential PET-MAD with D3 and another learned potential proposed poses from 240 starts and 48 further moves. DFT took a few steps in 10 trials, and went on to relax 5. The search was for the whole molecule, and didn't look for its reactions, whose products may lie much lower. Starts were put in contact, so a barrier may lie between the gas and a structure here.", "known_errors": "Against 16 measured energies of NH₃ and small organic molecules on Cu, Ag, Au and Pt, r²SCAN+rVV10 failed our check. It missed them by 0.22 eV on average (31% of their mean), always binding too strongly, and changes between like cases by 0.22 eV (42%). The other methods' errors in the energies were 11% in rev-vdW-DF2, 34% in vdW-DF2 and 55% in RPBE (4 cases). None of those adsorbates had Ta. Against the RPA on its own structures, on Cu, Ru, Mo and TiN, r²SCAN+rVV10 bound molecules more strongly by 0.42 eV on average (44%, in 38 cases), and atoms and radicals by 0.45 eV (12%, in 17). rev-vdW-DF2 did so by 21% and 13%. In 70 random cases, two searches that were at least as thorough as this one differed by over 0.05 eV in five (by up to 1.2 eV, or about 50%), and in a sixth only one of them found a minimum with the molecule whole. So a lower structure is missed in a few per cent or more. In 25 cases, 1.3 to 2 times the area moved the energy by 0.02 eV on average (1%), and 0.19 at most. On ten metallic faces two more held layers moved CO's and O's energies by 0.06 eV on average (2%), and by 0.13 at most.", "adsorption_energy_eV": {"r²SCAN+rVV10": -1.24, "rev-vdW-DF2": -0.95, "vdW-DF2": -0.79}, "agreement": "The 3 functionals agree on the sign. They span 0.45 eV, or 36% of r²SCAN+rVV10's value.", "log10_of_the_desorption_rate_per_s": {"about": "Only an estimate, which takes the binding energy for the barrier. Its prefactor of 1e16 per second is assumed, and could be off by two or three powers of ten. Each 0.1 eV of error in the energy is about another, and r²SCAN+rVV10 mostly binds too strongly, so the true rate is probably higher, and may lie outside the range. A reaction may come first.", "150 °C": {"r²SCAN+rVV10": 1, "range_over_the_functionals": [1, 7]}, "300 °C": {"r²SCAN+rVV10": 5, "range_over_the_functionals": [5, 9]}}, "in_r²SCAN+rVV10": {"geometry": {"about": "A bond here is a distance within 0.4 Å of the sum of two covalent radii, or 0.3 Å with H, and a partial one within about 0.7 Å.", "binding": "Its H is near enough to the surface's Cu for a long or partial bond.", "bonds_to_the_surface": {"adsorbate H (which had bonds to 1 C) to surface Cu": {"ang": [2.2], "bond_index_ICOBI": [0.03]}}, "height_of_its_lowest_C_over_the_outermost_Cu_ang": 3.08, "its_most_changed_bonds_free_and_adsorbed_ang": {"Ta–N": [[2.026, 2.046], [2.027, 2.046], [1.985, 1.967], [2.042, 2.05]], "C–H": [[1.101, 1.116], [1.101, 1.116], [1.102, 1.114], [1.102, 1.113]]}, "largest_move_in_the_slab_but_for_H_ang": {"Cu": 0.02}, "shortest_distance_to_its_periodic_images_ang": 5.59}, "parts_of_the_energy_eV": {"straining_the_slab": 0.0, "straining_the_adsorbate": 0.1, "between_its_periodic_images_without_the_slab": -0.01, "joining_the_two_in_those_shapes": -1.33}, "rVV10's_term_within_the_whole_eV": -0.86, "bader_charges_e": {"net_on_the_adsorbate's_atoms": 0.04, "at_its_closest_bonds_before_and_after": {"adsorbate H (which had bonds to 1 C)": [-0.03, -0.04], "surface Cu": [-0.03, 0.0]}}, "dipole_of_the_free_adsorbate_debye": 0.68, "work_function_clean_and_covered_eV": [4.94, 3.86], "d_band_centre_of_the_clean_site_from_the_fermi_level_eV": {"Cu": -2.6}, "other_relaxed_structures": [{"binding": "Its H is near enough to the surface's Cu for a long or partial bond.", "closest_bonds": ["adsorbate H (which had bonds to 1 C) to surface Cu, 2.19 Å"], "energy_from_the_same_zero_eV": -1.21}, {"binding": "1 of its N is bonded to 1 Cu of the surface.", "closest_bonds": ["adsorbate N (which had bonds to 2 C and 1 Ta) to surface Cu, 2.26 Å"], "energy_from_the_same_zero_eV": -0.92}], "structure": {"about": "In Å, from the slab's nearest atom, with z along the outward normal.", "cell_ang": [[13.081, 0.0, 0.0], [-6.541, 11.329, 0.0], [0.0, 0.0, 30.0]], "adsorbate": ["Ta -1.09 -3.16 4.53", "C 1.92 -3.00 5.00", "N 0.88 -3.61 4.19", "C 1.46 -4.29 3.07", "H 2.54 -2.30 4.42", "H 1.49 -2.46 5.85", "H 2.60 -3.77 5.40", "H 0.69 -4.78 2.46", "H 2.19 -5.06 3.38", "H 2.02 -3.60 2.40", "C -1.54 -0.09 4.16", "N -0.68 -1.25 3.91", "C 0.43 -0.80 3.11", "H -0.97 0.68 4.70", "H -2.41 -0.37 4.75", "H -1.88 0.37 3.22", "H 1.08 -1.62 2.81", "H 1.03 -0.04 3.63", "H 0.08 -0.31 2.18", "C -2.62 -5.51 3.12", "N -1.50 -5.07 3.91", "C -0.65 -6.22 4.17", "H -3.26 -4.69 2.83", "H -3.21 -6.27 3.64", "H -2.26 -6.00 2.19", "H -1.21 -6.99 4.73", "H 0.23 -5.95 4.75", "H -0.32 -6.70 3.23", "C -1.25 -1.95 7.30", "N -1.07 -3.15 6.50", "C -0.88 -4.33 7.31", "H -1.35 -1.07 6.67", "H -0.40 -1.80 7.98", "H -2.16 -2.04 7.93", "H -1.74 -4.50 7.97", "H -0.76 -5.22 6.69", "H 0.02 -4.23 7.94", "C -4.08 -3.30 5.04", "N -3.06 -2.71 4.21", "C -3.65 -2.04 3.09", "H -3.64 -3.83 5.89", "H -4.76 -2.53 5.43", "H -4.70 -4.02 4.48", "H -4.22 -2.73 2.43", "H -4.38 -1.27 3.40", "H -2.89 -1.56 2.46"], "nearest_atoms_of_the_slab": ["Cu 0.00 0.00 0.00", "Cu -2.18 -6.30 0.00", "Cu 2.19 -3.77 -0.01", "Cu -4.37 -2.53 -0.01", "Cu 0.00 -5.04 -0.03", "Cu -2.18 -1.26 -0.03", "Cu 2.19 -1.26 -0.02", "Cu -4.37 -5.04 -0.02", "Cu -0.01 -2.52 -0.03", "Cu -2.17 -3.78 -0.03", "Cu 2.19 -6.30 -0.02", "Cu -4.36 0.00 -0.02", "Cu -2.18 1.26 -0.01", "Cu 0.00 -7.56 -0.01", "Cu -4.37 -7.56 -0.01", "Cu 2.19 1.26 -0.01", "Cu -6.54 -3.78 -0.01", "Cu 4.37 -2.52 -0.01", "Cu -2.18 -8.82 -0.01", "Cu 0.00 2.52 -0.01", "Cu 4.36 -5.04 -0.01", "Cu -6.54 -1.26 -0.01"]}}, "as_the_other_functionals_relaxed_it": {"rev-vdW-DF2": {"lattice_longer_by_percent": 1.3, "binding": "No atom of it is within bonding distance of the surface, and it has no ordinary hydrogen bond.", "distance_from_its_H_to_Cu_ang": 2.42}, "vdW-DF2": {"lattice_longer_by_percent": 5.4, "binding": "No atom of it is within bonding distance of the surface, and it has no ordinary hydrogen bond.", "distance_from_its_H_to_Cu_ang": 2.69}}, "orbital_levels_from_the_vacuum_eV": {"about": "An empty level within 1.2 eV of the vacuum is left out.", "r²SCAN+rVV10": {"free_adsorbate": {"highest_filled": -4.47}}}, "runs_below": "They are those on the slab with its adsorbate, and any that ran out of memory. The references' had like inputs, and are left out with their warnings. The first steps were stopped after six on purpose, which the DFT code can call a failure.", "run_times": ["run in the DFT code that needed more memory, 11 runs: 96 to 460 s each on 8 vCPUs (AMD EPYC).", "relaxations with a learned potential, and not DFT (154 atoms): 32 s on one shared H100.", "search for poses with the learned potential PET-MAD-S 1.6.0 and D3 (154 atoms): 1,873 s on 16 vCPUs (Intel Xeon).", "r²SCAN+rVV10 first steps from several poses in the DFT code, 3 runs (154 atoms): 994 to 2,424 s each on 16 vCPUs (AMD EPYC).", "r²SCAN+rVV10 relaxation, 5 runs (154 atoms): 221 to 1,270 s each on 16 vCPUs (AMD EPYC, Intel Xeon).", "run in the DFT code that needed more memory: 1,001 s on 16 vCPUs (AMD EPYC).", "r²SCAN+rVV10 single point (154 atoms): 1,023 s on 32 vCPUs (AMD EPYC).", "r²SCAN+rVV10 single point, 4 runs (154 atoms): 771 to 925 s each on 16 vCPUs (AMD EPYC, Intel Xeon).", "rev-vdW-DF2 relaxation (154 atoms): 976 s on 16 vCPUs (AMD EPYC).", "rev-vdW-DF2 single point (154 atoms): 99 s on 32 vCPUs (AMD EPYC).", "vdW-DF2 relaxation (154 atoms): 911 s on 16 vCPUs (AMD EPYC).", "vdW-DF2 single point (154 atoms): 178 s on 32 vCPUs (AMD EPYC)."]}